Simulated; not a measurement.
{"formula": "RbIrF6", "space_group": "P-1", "property": "band gap", "method": {"name": "HSE06, without phonons or spin–orbit coupling", "program": "dft", "known_error": "In our one test on a magnet of a 4d or 5d metal HSE06's gap was about 2 eV wider than the measured one, and in 44 magnetic insulators of 3d metals it missed by 0.7 eV on average."}, "notes": ["Whether the gap is direct is judged in the zone of the magnetic cell, which is twice as large as the crystal's primitive cell and folds its bands.", "Spin–orbit coupling, which is left out, may change this gap.", "The remaining notes are on the crystal's structure and ground state.", "The magnetic orders were compared without spin–orbit coupling, which is strong on Ir, and can change which is lowest.", "r²SCAN can choose the wrong magnetic order, or give one to a crystal that really has none."], "caution": "The crystal's structure or ground state is in some doubt; see the notes after the results.", "structure": {"cell": {"a": 5.001, "b": 5.066, "c": 5.124, "alpha": 97.65, "beta": 96.93, "gamma": 97.51}, "sites": [["Rb", "1a", 0, 0, 0], ["Ir", "1h", 0.5, 0.5, 0.5], ["F", "2i", 0.1878, 0.5827, 0.3016], ["F", "2i", 0.2982, 0.1874, 0.5785], ["F", "2i", 0.4261, 0.7074, 0.8148]], "relaxed_in": "r²SCAN", "starting_structure": "a guess, made by putting other elements into another crystal's structure, and relaxing or resizing it with learned potentials"}, "values": {"band_gap_eV": 1.98, "gap_type": "indirect, but nearly direct", "least_direct_gap_eV": 2.01, "band_gap_with_spin_orbit_eV": null}, "ground_state": {"method": "r²SCAN", "program": "dft", "energy_above_hull_meV_per_atom": 0, "band_gap_eV": 0.47, "band_gap_with_spin_orbit_eV": 0.52, "magnetic_order": "antiferromagnetic"}, "notes_on_the_results": {"notes": ["HSE06 with spin–orbit coupling isn't set up here for magnets. The change that the coupling makes in r²SCAN would leave a gap of 2.03 eV, but what it does to this partly filled shell there needn't hold in HSE06.", "The remaining notes are on the crystal's structure and ground state.", "The crystal's relaxation began in space group R-3 with 8 atoms in the primitive cell, and didn't keep that symmetry.", "By the formula's charges, its Ir has four 5d electrons, and in an octahedron spin–orbit coupling usually leaves such an ion with no moment (J = 0). So the real crystal may well have no moments on Ir, and no order of them. In our tests K₂OsBr₆ and Ba₂YIrO₆ kept their moments even with the coupling, though both are really non-magnetic (Warzanowski et al., doi:10.1103/PhysRevB.108.125120, 2023; and Hammerath et al., arXiv:1707.06027, 2017)."]}, "run_times": {"this_property": ["HSE06 single point with band energies (16 atoms, 36 k-points, bands at 7 k-points, spin-polarised): 22 s on 16 vCPUs (AMD EPYC)."]}}